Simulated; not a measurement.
{"formula": "Tl6RuF12", "space_group": "P-1", "property": "magnetic ground state among collinear orders", "method": {"name": "r²SCAN", "program": "dft", "known_error": "On insulators without a U in our tests, it told rightly whether a magnet has a net moment or is an antiferromagnet in 124 of 135, missed measured ordered moments by 0.4 μB on average, and gave an order to 9 of 22 that really have none. Its competing phases and elements may have used any of our builds. Put on one zero, their energies agreed within 0.13 meV per atom in nine of ten, but about one magnetic run in fifty ended in another state."}, "notes": ["The moments are spins alone, and a site's is that within a sphere whose radius is about 0.4 of its atom's shortest bond. That holds only a third to three quarters of a 4d or 5d ion's spin.", "A label such as F9 counts that element's sites, in the structure's order.", "The values with spin–orbit coupling rest on a further run, with no atom moved and the spins started along c. All the others leave it out.", "The magnetic orders were compared without spin–orbit coupling, which is strong on Ru, and can change which is lowest."], "caution": "Some of these results are doubtful; see the notes after them.", "structure": {"cell": {"a": 6.847, "b": 7.559, "c": 14.931, "alpha": 97.63, "beta": 103.19, "gamma": 97.88}, "sites": [["Tl", "2i", 0.0609, 0.3102, 0.3316], ["Tl", "2i", 0.1508, 0.3292, 0.8334], ["Tl", "2i", 0.1713, 0.8307, 0.436], ["Tl", "2i", 0.2075, 0.8786, 0.9463], ["Tl", "2i", 0.3012, 0.4915, 0.0953], ["Tl", "2i", 0.3882, 0.3417, 0.5936], ["Ru", "2i", 0.445, 0.0869, 0.2677], ["F", "2i", 0.0048, 0.2939, 0.9695], ["F", "2i", 0.0177, 0.3686, 0.1948], ["F", "2i", 0.0377, 0.1575, 0.4405], ["F", "2i", 0.1105, 0.4717, 0.6495], ["F", "2i", 0.1586, 0.0391, 0.2729], ["F", "2i", 0.2684, 0.8671, 0.7361], ["F", "2i", 0.2766, 0.4951, 0.4487], ["F", "2i", 0.3532, 0.6023, 0.9467], ["F", "2i", 0.3639, 0.1041, 0.1416], ["F", "2i", 0.4127, 0.34, 0.3023], ["F", "2i", 0.4588, 0.8341, 0.2392], ["F", "2i", 0.4783, 0.9241, 0.6028]], "relaxed_in": "r²SCAN", "starting_structure": "a calculated one from the Alexandria database"}, "values": {"magnetic_order": "ferromagnetic", "kind_of_order_is_decided_in_this_method": false, "net_moment_μB_per_formula_unit": 2.0, "magnetisation_T": 0.063, "site_moments_μB": {"Ru": 1.13, "F9": 0.13, "F12": 0.1, "F11": 0.04}, "with_spin_orbit": {"sizes_of_spin_moments_μB": {"Ru": 1.13}, "net_spin_moment_μB_per_formula_unit": 1.99}, "without_it_on_the_same_k_points": {"sizes_of_spin_moments_μB": {"Ru": 1.13}, "net_spin_moment_μB_per_formula_unit": 2.0}, "list_of_orders_from_another_structure_or_filling": [{"order": "parallel spins (1.5 μB on Ru)", "energy_meV_per_magnetic_atom": 0}, {"order": "spins opposed in 1/6 of the Ru–Ru pairs at 7.40 Å (1.5 μB on Ru)", "energy_meV_per_magnetic_atom": 16.0}, {"order": "spins opposed in 2/3 of the Ru–Ru pairs at 7.40 Å (1.5 μB on Ru)", "energy_meV_per_magnetic_atom": 30}, {"order": "spins opposed in 1/3 of the Ru–Ru pairs at 7.40 Å (1.5 μB on Ru)", "energy_meV_per_magnetic_atom": 31}, {"order": "spins opposed in all of the Ru–Ru pairs at 7.40 Å (1.5 μB on Ru)", "energy_meV_per_magnetic_atom": 35}]}, "ground_state": {"method": "r²SCAN", "program": "dft", "energy_above_hull_meV_per_atom": 43}, "notes_on_the_results": {"notes": ["By their coarse meshes of k-points, the list's energies can be several meV off.", "The runs in the list of orders had another structure, spin state or filling of the orbitals than the ground state, so their energies don't measure the coupling of its spins.", "The crystal's relaxation began in space group R-3 with 19 atoms in the primitive cell, and didn't keep that symmetry.", "The magnetic order is undecided, since the lowest states are too close to rank with confidence. One of them has opposed spins and no net moment, and the values are for another.", "No state is clearly lower than this one, of those found from eight collinear starts. The list's distances and energies, per Ru, are from rougher runs with fewer k-points, on the structure to which parallel spins first relaxed. With the two compared states relaxed and with the full k-points, the best other state lies 0.1 meV per Ru lower. That is so slight that parallel spins are shown by convention. The best other state turns over less often than the simplest orders do, as with two layers up and two down, or unevenly, as with one spin in four. Against parallel spins, the lowest of the simplest lies at +30 meV per Ru in the rougher runs. The list leaves out the state without moments, which lies at +997.", "Parallel spins gain 1344 meV per Ru on leaving the crystal's symmetry, under which the electrons share a degenerate level's orbitals equally. That comes from filling some of those orbitals rather than others, together with the distortion, and mostly from the filling if the atoms hardly move.", "Without a U, the gap in r²SCAN of a compound with moments on an open d shell can be several times too narrow."]}}